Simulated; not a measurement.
{"formula": "ZnAl2O4", "space_group": "Fd-3m", "property": "the optical frequencies, with the atoms that move in each", "method": {"name": "lattice dynamics at Γ, starting from the crystal as relaxed in PBE0", "program": "our DFT code", "run_in": "PBE0", "as_run": ["Our DFT code calculated the vibrations at Γ by perturbation theory in PBE0, for the relaxed crystal."], "in_general": "The harmonic frequencies at the zone centre of the primitive cell are calculated in the ground state's own method and magnetic order, for a metal or an insulator. They leave out the longitudinal shift, anharmonicity and the rest of the zone, so they can't show that a crystal is stable. Against 15 or more crystals' measurements, r²SCAN's and HSE06's highest frequency was typically 2 or 3% off, more if soft. Our DFT code gives the force constants, or VASP the forces on displaced atoms, from which our own scripts take them. The scripts impose the crystal's symmetry and the acoustic sum rule, and find the modes."}, "notes": ["Our DFT code calculated the vibrations at Γ by perturbation theory in PBE0, for the relaxed crystal."], "structure": {"origin_choice": 2, "cell": {"a": 8.079}, "sites": [["Zn", "8a", 0.125, 0.125, 0.125], ["Al", "16d", 0.5, 0.5, 0.5], ["O", "32e", 0.2642, 0.2642, 0.2642]], "relaxed_in": "PBE0", "starting_structure": "a measured one from the Crystallography Open Database"}, "values": {"lowest_optical_vibration_at_Γ_in_cm⁻¹": 196, "highest_vibration_at_Γ_without_the_longitudinal_shift_in_cm⁻¹": 786}, "notes_on_the_results": {"notes": ["Optical vibrations at Γ in cm⁻¹, each with the element that has the largest share of its kinetic energy: 196 (×3, 94% Zn), 221 (×3, 56% Zn), 259 (×3, 80% Al), 358 (×3, 100% O), 395 (×2, 100% Al), 420 (×2, 100% O), 467 (×3, 80% O), 478 (×3, 61% Al), 507 (×3, 95% O), 549 (×3, 51% O), 606 (×2, 100% O), 658 (×3, 56% O), 664 (×3, 99% O), 669 (100% Al), 773 (100% O), 786 (100% O). In a polar crystal these are the transverse frequencies.", "Each element's frequency in cm⁻¹, if one of its atoms moved in every primitive cell, all in step, with the other atoms held, as a root mean square over sites and directions: Zn 228, Al 453 and O 531. The root mean square of all the frequencies at Γ, with the three acoustic ones as zero, is 477 cm⁻¹."]}, "run_times": {"this_calculation": ["Our DFT code, PBE0 DFPT Γ-point phonons with their ground state (14 atoms, 4×4×4 k-mesh): 4.6 min on 16 vCPUs (AMD EPYC)."]}}